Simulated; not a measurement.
{"formula": "Ba2LaFe3O9", "space_group": "P-3m1", "property": "surface energy and band edges", "of": {"face": "(1 0 -1 1)", "terminations": ["Ba, with O at 0.09 Å beneath it as cut", "FeO2, with LaO at 0.60 Å, FeO2 at 1.24 Å and BaO at 1.94 Å beneath it as cut"]}, "method": {"name": "r²SCAN on a slab, with HSE06 for the band edges that are marked so", "program": "dft", "known_error": "Magnets with a gap are untested, and on ten faces of other crystals ionisation energies were on average 0.8 eV too low in r²SCAN and 0.4 eV off in HSE06, and up to 1.7 and 1.1 too low."}, "notes": ["The slab was started in the crystal's magnetic order, and no other was tried at the face.", "The band edges given are the crystal's own.", "The surface stress is rough: in our test on one face of a metal, it went from 0.8 to 1.9 N/m with the mesh and the thickness.", "The moments are sizes, for each element's outermost atoms, however deep those lie. Each is within a sphere whose radius is about 0.4 of its atom's shortest bond, so a change in that bond at the face changes the value by that alone.", "The slab's two sides differ, so its energy and stress are their means, and any pair of numbers is in the order of the terminations.", "The slab's atoms weren't shaken in DFT, so any distortion that orders the orbitals at the face may have been missed. In our tests with a U on six faces whose ions have a choice of orbitals, shaking lowered two surface energies, by 12 and 23%.", "The slab is bare and stoichiometric. A learned potential (PET-OMat) chose its cut and starting positions, from which r²SCAN relaxed it, with its middle held. A reconstruction may have been missed.", "The remaining notes are on the crystal's structure and ground state.", "r²SCAN can choose the wrong magnetic order, or give one to a crystal that really has none."], "caution": "Some of these results are doubtful; see the notes after them.", "values": {"mean_surface_energy_J_per_m2": null, "ionisation_energy_eV": [4.28, 4.83], "electron_affinity_eV": [3.87, 4.41], "ionisation_energy_hse06_eV": [5.36, 5.41], "electron_affinity_hse06_eV": [4.59, 4.64], "work_function_eV": [3.81, 4.35], "mean_tensile_surface_stress_averaged_over_directions_N_per_m": -0.1, "outer_atoms_move_out_from_slab_middle_A": [{"Ba": 0.08}, {"O": -0.13, "Fe": -0.28}], "moment_within_spheres_of_topmost_atoms_μB": [{"Fe": 3.08}, {"Fe": 3.22}], "their_moment_within_spheres_in_the_crystal_μB": [{"Fe": 3.6}, {"Fe": 3.54}]}, "structure": {"cell": {"a": 5.555, "c": 6.801}, "sites": [["Ba", "2d", "1/3", "2/3", 0.3362], ["La", "1a", 0, 0, 0], ["Fe", "1b", 0, 0, 0.5], ["Fe", "2d", "1/3", "2/3", 0.8316], ["O", "3e", 0.5, 0, 0], ["O", "6i", 0.1647, 0.8353, 0.6808]], "relaxed_in": "r²SCAN", "starting_structure": "a calculated one from the Materials Project", "slab": {"atoms": 150, "thickness_A": 19.6, "surface_cell": {"a": 5.55, "b": 16.66, "gamma": 90.0}}}, "ground_state": {"method": "r²SCAN", "program": "dft", "energy_above_hull_meV_per_atom": 22, "magnetic_order": "antiferromagnetic"}, "notes_on_the_results": {"notes": ["Relaxed in a learned potential, the crystal would itself distort in this face's cell. That may have lowered the surface energy by up to 0.13 J/m², so it isn't given as a value. The slab's free planes may have distorted too, so its other values are less sure.", "Relaxing moves O atoms by up to 1.2 Å, so the values are of a face that has rearranged, and may no longer end as it was cut.", "The slab has next to no gap. That may be because its faces have states of their own or charge passes between them, but also because its d or f electrons have filled other orbitals than in the crystal, so all its values are doubtful.", "HSE06 was run on a mesh that is coarse for a slab with no gap, so its band edges are less sure.", "The surface stress isn't converged with thickness: a thinner slab gives 0.1 N/m.", "The cut breaks 19.5 Ba–O (2.78 to 2.85 Å), 10.8 Fe–O (1.93 to 2.07 Å) and 6.5 La–O (2.66 to 2.78 Å) bonds per nm², for the two new faces together.", "In r²SCAN+U (U = 2.5 eV on Fe) the crystal has a gap of 0.16 eV. Here it's relaxed and cut without the U, which our slabs keep only for closed shells, or for magnets with a clear gap. The slab's d or f electrons may still have settled in other orbitals than the crystal's, which isn't checked directly.", "Another cut of this face, which the learned potential puts about as low or lower, wasn't calculated to the end or failed a check.", "The remaining notes are on the crystal's structure and ground state.", "In its magnetic order, a distortion shifts atoms by up to 0.06 Å, which is averaged out in the structure that is given.", "Without a U, the gap in r²SCAN of a compound with moments on an open d shell can be several times too narrow."]}, "run_times": {"this_property": ["The learned potential PET-OMat, first guess at the structure, which DFT may not use (30 atoms): 14 s on 4 vCPUs (Intel Xeon).", "The learned potential PET-OMat, screening and relaxations of candidate slabs, 5 runs: from 2.5 min (at most 96 atoms, 1 face) to 10 min (at most 200 atoms, 7 faces) on 16 vCPUs (AMD EPYC), summing to 26 min.", "r²SCAN single point, 30 runs (spin-polarised): from 20 s (30 atoms, 108 k-points) to 30 min (120 atoms, 60 k-points, cell with vacuum) on 16 vCPUs, summing to 3.0 h.", "r²SCAN single point, 16 runs (spin-polarised, cell with vacuum): from 8.2 min (150 atoms, 40 k-points) to 33 min (180 atoms, 30 k-points) on 32 vCPUs, summing to 4.6 h.", "r²SCAN relaxation in a fixed cell, 11 runs (spin-polarised, cell with vacuum): from 4.0 min (90 atoms, 8 k-points, 8 steps) to 15 min (90 atoms, 21 k-points, 10 steps) on 16 vCPUs (AMD EPYC), summing to 93 min.", "r²SCAN relaxation in a fixed cell, 7 runs (spin-polarised, cell with vacuum): from 7.3 min (120 atoms, 14 k-points, 6 steps) to 32 min (180 atoms, 14 k-points, 9 steps) on 32 vCPUs, summing to 2.1 h.", "HSE06 single point with band energies (30 atoms, 36 k-points, bands at 2 k-points, spin-polarised): 2.5 min on 16 vCPUs (AMD EPYC).", "PBEsol+U single point (30 atoms, 9 k-points, spin-polarised): 13 s on 4 vCPUs (Intel Xeon).", "HSE06 single point, 4 runs (spin-polarised): from 49 s (30 atoms, 36 k-points) to 35 min (90 atoms, 8 k-points, cell with vacuum) on 16 vCPUs (AMD EPYC), summing to 82 min.", "HSE06 single point, 3 runs (90 atoms, 8 k-points, spin-polarised, cell with vacuum): 17 to 27 min each on 32 vCPUs (Intel Xeon), summing to 68 min.", "r²SCAN single point with band energies (30 atoms, 36 k-points, bands at 1 k-point, spin-polarised): 24 s on 4 vCPUs (AMD EPYC).", "r²SCAN single point with band energies (150 atoms, 40 k-points, bands at 18 k-points, spin-polarised, cell with vacuum): 9.4 min on 32 vCPUs (AMD EPYC).", "r²SCAN single point with band energies (30 atoms, 81 k-points, bands at 1 k-point, spin-polarised): 16 s on 16 vCPUs (AMD EPYC).", "Together these used 359 vCPU-hours.", "These runs were for 9 cuts of its faces together."]}}